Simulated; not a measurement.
{"formula": "Ni2VSn", "space_group": "Fm-3m", "property": "relaxed structure and ground state", "method": {"name": "revPBE+D3", "program": "dft", "in_general": "The crystal is relaxed with density functional theory in a plane-wave PAW code, using revPBE+D3, with spin. That is revPBE, a GGA functional, with the D3(BJ) correction for dispersion forces. DFT starts from a learned potential's guess (PET-MAD or PET-OMat) where that lies near the starting structure, and from the starting structure too where the guess goes far. A few collinear magnetic orders are tried wherever a moment survives, and the relaxation keeps the starting symmetry unless such an order lowers it. All this is at 0 K, for perfectly ordered crystals, without zero-point energy, spin–orbit coupling or a Hubbard U."}, "caution": "Some of these results are doubtful; see the notes after them.", "structure": {"cell": {"a": 5.947}, "sites": [["Ni", "8c", 0.25, 0.25, 0.25], ["V", "4a", 0, 0, 0], ["Sn", "4b", 0.5, 0.5, 0.5]], "relaxed_in": "revPBE+D3", "starting_structure": "a measured one from the Crystallography Open Database", "before_relaxation": {"space_group": "Fm-3m", "cell": {"a": 6.035}, "sites": [["Ni", "8c", 0.25, 0.25, 0.25], ["V", "4a", 0, 0, 0], ["Sn", "4b", 0.5, 0.5, 0.5]]}}, "values": {"volume_Å3_per_atom": 13.15, "density_g_per_cm3": 9.06, "formation_energy_eV_per_atom": -0.165, "band_gap_eV": 0.0, "magnetic_order": "antiferromagnetic", "net_spin_moment_μB_per_formula_unit": 0.0, "largest_atomic_spin_moment_μB": 0.97}, "measured": ["Measured at an unlisted temperature: a = 6.035 Å (Dopovidi Akademii Nauk Ukrains'koi RSR, page 1606, 1963; COD 1522212). The relaxed volume is 4.3% smaller."], "notes_on_the_results": {"notes": ["Relaxed Ni₂VSn: space group Fm-3m, 4 atoms in the primitive cell, 13.15 Å³ per atom, 9.06 g/cm³", "Neighbours: Ni has 4 Sn at 2.58 Å, 4 V at 2.58 Å and 6 Ni at 2.97 Å. V has 8 Ni at 2.58 Å and 6 Sn at 2.97 Å. Sn has 8 Ni at 2.58 Å and 6 V at 2.97 Å.", "Formation energy: −0.165 eV per atom, from ferromagnetic fcc Ni (space group Fm-3m), bcc V (space group Im-3m) and white Sn (space group I4_1/amd; revPBE+D3 puts this form 96 meV per atom lower than grey Sn).", "Magnetism: antiferromagnetic, with no net moment. Spins are opposed in half of the V–V pairs at 4.21 Å and in all at 5.95 Å. The spins form alternating (111) layers, 3.4 Å apart. The moments within atomic spheres, whose radii are about 0.4 of each atom's shortest bond and so grow with it, are Ni ±0.04, V ±0.97 μB.", "This is the lowest state found from five collinear starts. On the structure relaxed from parallel spins, rougher runs with fewer k-points give the states these energies in meV per V, by the share of V–V pairs that are opposed: this order (half at 4.20 Å and all at 5.94 Å), −10.1; 2/3 at 4.20 Å and 1/3 at 5.94 Å, −4.0; parallel (0.6 μB on V), 0; 2/3 at 4.20 Å and none at 5.94 Å (0.7 μB on V), +2.8. With each relaxed and with the full k-points, this state lies 11.1 meV per V below parallel spins. The list leaves out the state without moments, which lies at +7.9.", "This order shifts atoms by up to 0.02 Å, which is averaged out in the structure above.", "Band gap (revPBE+D3): none, so it is a metal. The density of states at the Fermi level, averaged over about 0.1 eV, is 1.16 per eV per atom."]}, "run_times": {"this_calculation": ["revPBE+D3 single point, 8 runs: from 3 s (4 atoms, 9×9×9 k-mesh, light settings) to 26 s (16 atoms, 216 k-points, spin-polarised, light settings) on 4 vCPUs (AMD EPYC), summing to 76 s.", "revPBE+D3 single point (8 atoms, 2,048 k-points, spin-polarised): 9 s on 16 vCPUs (AMD EPYC).", "revPBE+D3 relaxation, 3 runs (4 atoms, spin-polarised): from 5 s (9×9×9 k-mesh, 5 steps) to 19 s (16×16×16 k-mesh, 4 steps) on 4 vCPUs (AMD EPYC), summing to 32 s.", "revPBE+D3 relaxation (8 atoms, 2,048 k-points, spin-polarised, 5 steps): 16 s on 16 vCPUs (AMD EPYC).", "revPBE+D3 single point with band energies (8 atoms, 2,048 k-points, bands at 213 k-points, spin-polarised): 17 s on 16 vCPUs (Intel Xeon).", "s-dftd3, D3 dispersion energies at several volumes (4 atoms): 1 s on 4 vCPUs (AMD EPYC).", "Together these used 18 vCPU-minutes."]}}